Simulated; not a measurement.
{"formula": "BaAgIrF6", "space_group": "P312", "property": "phonon spectrum", "method": {"name": "harmonic phonons by finite displacements in r²SCAN", "program": "Our DFT code for the forces and phonopy 4.13 for the dynamical matrices, with our own scripts for the force constants, their interpolation and the sums", "known_error": "In our tests of r²SCAN, 11 of 136 crystals with a measured structure had an imaginary mode, and in 7 crystals whose lowest mode was at 20i to 73i cm⁻¹, VASP's lay within 9 cm⁻¹ of it. Those tests had phonopy's usual interpolation, and not this one, which hasn't been tested against measurement. It's least sure for the softest sound waves, which it can make too stiff or too soft, above all in layers, chains or molecules."}, "notes": ["The force constants are from frozen waves at 4 distinct wavevectors, on a superlattice that is at least 10 Å across.", "The LO–TO splitting is from Born charges and ε∞ found by perturbation theory in our DFT code with r²SCAN.", "The zone's boundary is listed only where a wave doubles the cell.", "A negative frequency is an imaginary one.", "The values leave out spin–orbit coupling.", "The remaining notes are on the crystal's structure and ground state.", "r²SCAN puts Cu's and Ag's filled d levels too high, so such a compound's gap is typically 1 to 2 eV too narrow, and can close.", "With spin–orbit coupling a gap in r²SCAN is usually too narrow, so it needn't be nearer the real one than the gap without."], "caution": "Some of these results are doubtful; see the notes after them.", "structure": {"cell": {"a": 5.931, "c": 5.243}, "sites": [["Ag", "1a", 0, 0, 0], ["Ba", "1d", "1/3", "2/3", 0.5], ["Ir", "1e", "2/3", "1/3", 0], ["F", "6l", 0.3855, 0.0511, 0.785]], "relaxed_in": "r²SCAN", "starting_structure": "a calculated one from the Alexandria database"}, "values": {"has_imaginary_modes": true, "most_imaginary_frequency_cm-1": -41, "most_imaginary_at": "Γ", "highest_frequency_cm-1": 539, "optical_frequencies_at_gamma_cm-1": [-41, 68, 68, 81, 92, 92, 139, 139, 169, 173, 173, 180, 228, 228, 236, 266, 266, 305, 464, 464, 464, 501, 501, 539], "frequencies_at_zone_boundary_cm-1": {"M": [-32, 17, 38, 54, 61, 80, 85, 93, 99, 126, 142, 152, 169, 180, 192, 224, 236, 250, 266, 275, 298, 463, 466, 500, 502, 521, 537], "L": [-23, 21, 33, 50, 60, 78, 90, 100, 102, 126, 136, 150, 166, 177, 183, 230, 237, 247, 264, 281, 294, 469, 474, 476, 501, 517, 535], "A": [40, 46, 46, 55, 75, 75, 77, 77, 112, 135, 135, 166, 180, 182, 182, 218, 218, 250, 268, 268, 303, 460, 460, 504, 504, 523, 536]}, "dispersion_cm-1": {"(ζ, 0, 0)": {"ζ = 0": [-41, 0, 0, 0, 68, 74, 81, 92, 96, 139, 160, 169, 173, 174, 180, 228, 228, 236, 266, 280, 305, 464, 464, 500, 501, 527, 539], "ζ = 1/4*": [-34, 14, 31, 52, 55, 74, 78, 94, 96, 145, 147, 160, 170, 176, 185, 225, 233, 244, 265, 276, 302, 463, 467, 499, 500, 525, 538], "ζ = 1/2": [-32, 17, 38, 54, 61, 80, 85, 93, 99, 126, 142, 152, 169, 180, 192, 224, 236, 250, 266, 275, 298, 463, 466, 500, 502, 521, 537]}, "(ζ, ζ, 0)": {"ζ = 0": [-41, 0, 0, 0, 68, 74, 81, 92, 96, 139, 160, 169, 173, 174, 180, 228, 228, 236, 266, 280, 305, 464, 464, 500, 501, 527, 539], "ζ = 1/3*": [-30, 25, 29, 49, 62, 86, 87, 89, 106, 131, 139, 143, 180, 181, 182, 224, 241, 251, 269, 272, 296, 466, 480, 482, 506, 522, 535], "ζ = 1/2": [-32, 17, 38, 54, 61, 80, 85, 93, 99, 126, 142, 152, 169, 180, 192, 224, 236, 250, 266, 275, 298, 463, 466, 500, 502, 521, 537]}, "(0, 0, ζ)": {"ζ = 0": [-14, 0, 0, 0, 68, 68, 86, 92, 92, 139, 139, 173, 173, 180, 187, 228, 228, 247, 266, 266, 305, 464, 464, 501, 501, 523, 539], "ζ = 1/4*": [24, 26, 33, 42, 69, 73, 78, 98, 98, 131, 141, 167, 174, 180, 190, 222, 225, 248, 267, 268, 304, 460, 465, 500, 504, 523, 537], "ζ = 1/2": [40, 46, 46, 55, 75, 75, 77, 77, 112, 135, 135, 166, 180, 182, 182, 218, 218, 250, 268, 268, 303, 460, 460, 504, 504, 523, 536]}}, "density_of_states": {"bin_width_cm-1": 40, "percent_of_modes": [8, 12, 11, 10, 12, 7, 11, 4, 0, 0, 0, 8, 8, 6], "percent_imaginary": 3.3}, "mean_frequency_cm-1": null, "zero_point_energy_meV_per_atom": null, "vibrational_entropy_J_per_K_mol_atoms": null, "isochoric_heat_capacity_J_per_K_mol_atoms": null}, "ground_state": {"method": "r²SCAN", "program": "our DFT code", "energy_above_hull_meV_per_atom": 99, "magnetic_order": "none"}, "notes_on_the_results": {"notes": ["For the interpolation, each force constant, apart from the dipoles' part, which is summed by Ewald's method, is shared among its pair's periodic images, with weights that fall as the seventh power of their distance, and the shares are then adjusted to meet Born and Huang's conditions of rotational invariance and zero stress. That leaves the modes at the superlattice's own wavevectors as they were calculated.", "There are imaginary modes at 3 of the 4 wavevectors that were calculated. The lowest calculated mode is 41i cm⁻¹ at Γ. It has 44% of its kinetic energy on F, 28% on Ag, 17% on Ir and 11% on Ba. F moves furthest. So the crystal would distort at 0 K, unless zero-point motion prevents it. Heat can make such a structure stable, which harmonic phonons can't show.", "The optical frequencies at Γ are without the shift of the longitudinal modes, which takes none above the highest.", "The sums over the modes don't count as values, since they need every mode to be real. With every imaginary mode, which is 3.3% of all, taken as a real one of the same size, the sums over the zone give a mean frequency of 224 cm⁻¹, a zero-point energy of 41.6 meV per atom, and at 298 K an entropy of 33.6 and a heat capacity of 21.9 J/(K·mol of atoms). The lowest gap in the spectrum runs from 116 to 123 cm⁻¹.", "The dispersion's lines are in the reciprocal axes of the conventional cell, and run from Γ up to the wave that doubles the primitive cell. A point with * is interpolated, which is least sure for the lowest branches, and can make a real mode imaginary, or an imaginary one real. At ζ = 0 the longitudinal modes have their shift for that direction."]}, "run_times": {"this_property": ["Our DFT code, r²SCAN single point, 13 runs (9 atoms, 192 k-points): 17 to 29 s each on 4 vCPUs, summing to 5.4 min.", "Our DFT code, r²SCAN single point, 34 runs (18 atoms, 96 k-points): 10 to 20 s each on 16 vCPUs (AMD EPYC), summing to 8.3 min.", "Our DFT code, r²SCAN DFPT permittivity and Born charges with their ground state (9 atoms, 5×5×5 k-mesh, further k-points of its own for the field's response): 10 s on 16 vCPUs (AMD EPYC).", "phonopy, phonon spectrum and thermal properties from given force constants (9 atoms): 3 s on 4 vCPUs (Intel Xeon).", "phonopy, phonon spectrum and thermal properties from given force constants (9 atoms): 9 s on 1 vCPU (Intel Xeon).", "phonopy, phonon density of states from given force constants (9 atoms): 3 s on 1 vCPU (Intel Xeon).", "phonopy, phonon dispersion from given force constants (9 atoms): 1 s on 1 vCPU (Intel Xeon).", "Together these used 2.6 vCPU-hours."]}}